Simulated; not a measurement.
{"formula": "Cu3V4O12", "space_group": "Cm", "property": "band gap", "method": {"name": "HSE06, without phonons or spin–orbit coupling", "program": "dft", "known_error": "In our tests on nine magnetic oxides of copper, HSE06's gap was always wider than the measured one, by 1.4 eV on average."}, "notes": ["The least direct gap is taken within one spin.", "HSE06 can hold up moments and open a false gap in a compound that is really a metal, as many with one d electron or a mixed valence are.", "Coordinates of k are in the reciprocal axes of the conventional cell.", "The remaining notes are on the crystal's structure and ground state.", "r²SCAN binds monovalent Cu in oxides too weakly against divalent Cu and the metal, by about 0.1 eV for each Cu atom in our test against measurement. So it makes Cu₂O unstable against CuO and Cu, though the real one is stable.", "r²SCAN+U can choose the wrong magnetic order, or give one to a crystal that really has none."], "caution": "Some of these results are doubtful; see the notes after them.", "values": {"band_gap_eV": 0.6, "gap_type": "indirect", "valence_top_at": "zone-boundary point k = (1, 0, 0)", "conduction_bottom_at": "Γ", "least_direct_gap_eV": 0.86, "least_direct_gap_at": "zone-boundary point k = (1, 0, 0)", "sizes_of_the_largest_moments_within_atomic_spheres_μB": {"Cu": 0.72, "V": 0.65}}, "structure": {"cell": {"a": 10.259, "b": 7.142, "c": 7.27, "beta": 134.84}, "sites": [["Cu", "2a", 0, 0, 0], ["Cu", "2a", 0.0019, 0, 0.4879], ["Cu", "2a", 0.4872, 0, 0.9835], ["V", "4b", 0.228, 0.2514, 0.9643], ["V", "4b", 0.2381, 0.2598, 0.4654], ["O", "2a", 0.1954, 0, 0.386], ["O", "2a", 0.1961, 0, 0.0091], ["O", "2a", 0.8081, 0, 0.6206], ["O", "2a", 0.8087, 0, 0.9977], ["O", "4b", 0.0056, 0.313, 0.8091], ["O", "4b", 0.007, 0.3136, 0.1994], ["O", "4b", 0.1898, 0.1947, 0.6946], ["O", "4b", 0.3142, 0.3056, 0.3166]], "relaxed_in": "r²SCAN+U (U = 1 eV on V)", "starting_structure": "a calculated one from the Materials Project"}, "ground_state": {"method": "r²SCAN+U", "program": "dft", "energy_above_hull_meV_per_atom": 51, "band_gap_eV": 0.0, "magnetic_order": "ferromagnetic"}, "notes_on_the_results": {"notes": ["Those differ slightly, which adds to the error of any difference between the runs, and can by itself fail a check.", "Both edges belong to the minority spin.", "HSE06's state is the lower of two that were found with the d or f orbitals filled differently, by 11 meV per atom.", "The structure was relaxed as a metal's, since r²SCAN+U leaves it no gap.", "The remaining notes are on the crystal's structure and ground state.", "The crystal's relaxation began in space group Im-3 with 19 atoms in the primitive cell, and didn't keep that symmetry.", "The crystal comes out as a metal with its U, which suits insulators: a U favours moments, and an order of charges or orbitals that would open a gap can be missed."]}, "run_times": {"this_property": ["HSE06 single point with band energies, 3 runs (19 atoms, 100 k-points, spin-polarised): from 3.3 min (bands at 11 k-points) to 6.5 min (bands at 7 k-points) on 16 vCPUs (AMD EPYC), summing to 15 min.", "PBEsol+U single point (19 atoms, 16 k-points, spin-polarised): 30 s on 4 vCPUs (AMD EPYC).", "PBEsol+U search for the lowest filling of the orbitals (19 atoms, 16 k-points, spin-polarised, light settings): 10 min on 4 vCPUs (AMD EPYC).", "PBEsol+U single point (19 atoms, 16 k-points, spin-polarised): 14 s on 4 vCPUs (AMD EPYC).", "Together these used 4.8 vCPU-hours."]}}